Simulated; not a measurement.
{"formula": "KAlH4P4O14", "space_group": "P-1", "property": "Bader charges", "method": {"name": "r²SCAN+rVV10, with Bader's analysis of the density", "program": "our DFT code", "known_error": "In our tests on over 100 crystals, our DFT code's and VASP's mean charges of an element differed by 0.01 e in the median, and by about 0.3 e at most, in perchlorates, where our DFT code's match a calculation with all the electrons."}, "notes": ["Sites are numbered by element in the order of the structure's list, and are given only where an element's atoms differ by 0.05 e or more.", "A Bader charge is not an oxidation state: in a salt it's usually smaller, and in an alloy it also counts how the atoms share the space.", "Our own script averages the atoms' charges, and gives any maximum of the density on a bond between two like atoms of a non-metal or metalloid to those atoms.", "The remaining notes are on the crystal's structure and ground state.", "The gap in r²SCAN+rVV10 is typically 20 to 30% too narrow, by our tests."], "structure": {"cell": {"a": 4.849, "b": 7.377, "c": 7.648, "alpha": 82.54, "beta": 84.25, "gamma": 74.63}, "sites": [["K", "1a", 0, 0, 0], ["Al", "1c", 0, 0.5, 0], ["H", "2i", 0.1224, 0.7878, 0.4156], ["H", "2i", 0.3093, 0.9965, 0.616], ["P", "2i", 0.3156, 0.2368, 0.3175], ["P", "2i", 0.4214, 0.6085, 0.2294], ["O", "2i", 0.1667, 0.2779, 0.1478], ["O", "2i", 0.1638, 0.1614, 0.4794], ["O", "2i", 0.2483, 0.629, 0.0709], ["O", "2i", 0.2644, 0.4111, 0.8129], ["O", "2i", 0.3054, 0.7807, 0.3364], ["O", "2i", 0.3696, 0.4319, 0.3606], ["O", "2i", 0.3817, 0.8982, 0.7174]], "relaxed_in": "r²SCAN+rVV10", "starting_structure": "a calculated one from the Materials Project"}, "values": {"mean_charges_e": {"K": 0.9, "Al": 2.63, "H": 0.68, "P": 3.9, "O": -1.56}, "charges_of_unlike_sites_e": {"O1": -1.61, "O2": -1.52, "O3": -1.61, "O4": -1.6, "O5": -1.48, "O6": -1.6, "O7": -1.48}, "mean_basin_volumes_Å3": {"K": 19.7, "Al": 3.1, "H": 1.2, "P": 2.8, "O": 15.7}}, "ground_state": {"method": "r²SCAN+rVV10", "program": "our DFT code", "energy_above_hull_meV_per_atom": 0, "magnetic_order": "none"}, "run_times": {"this_property": ["Our DFT code, r²SCAN+rVV10 single point with Bader charges (24 atoms, 168 k-points): 17 s on 16 vCPUs (AMD EPYC)."]}}